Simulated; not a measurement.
{"formula": "In3AlN4", "space_group": "Cm", "property": "doping limits", "method": {"name": "r²SCAN supercells of the charged native defects, at one k-point, corrected for their size, and set against HSE06's band edges", "program": "VASP 6.6.1, with our DFT code for the band edges and the permittivity, and pydefect 0.10.1 for the correction", "known_error": "Where two crystals' limits differed by 0.75 eV or more, the one with the lower value had reached the higher measured carrier density in 26 of 26 p-type pairs, mostly against three oxides, and 36 of 47 n-type ones, and in wide gaps the limits can be too hopeful by 0.7 eV or more."}, "notes": ["The limits are from vacancies of In, Al and N; interstitial In, Al and N; the antisites N on Al, N on In, Al on N, In on N and In on Al. Of the sites of N, only three were calculated. Net charges are in brackets, with any spin. With its electrons paired, each is taken at its usual charges, or, if it has none, at growing charges of both signs, up to one that is too great for it, and beyond 4 only as far as its ions' full charges lead. Unpaired electrons are tried where one of those states has a level for them. A listed state needn't be the defect's stable one anywhere in the gap, and at a high charge may include carriers that the host traps beside it. The supercell has 72 atoms, and its images lie 10.3 Å apart. There, at one mean-value k-point, away from Γ, VASP relaxed 162 defect structures with PBEsol, and then, with r²SCAN, each defect's best at each charge that it held. A relaxation stops, often at its first step in the second functional, once it is predicted to gain under 4 meV more in the first or 8 meV in the second, and that gain is counted. One that runs out of steps may have up to 50 meV left. The size correction (after Kumagai and Oba) uses a static permittivity of 11.2 to 12.2 by axis.", "A limit is the Fermi level at which the first of these native defects costs nothing, and says nothing of whether a dopant dissolves or is shallow."], "caution": "Some of these results are doubtful; see the notes after them.", "structure": {"cell": {"a": 12.596, "b": 3.421, "c": 5.952, "beta": 117.86}, "sites": [["In", "2a", 0, 0, 0], ["In", "2a", 0.2424, 0, 0.9055], ["In", "2a", 0.4867, 0, 0.4897], ["Al", "2a", 0.7442, 0, 0.4169], ["N", "2a", 0.1964, 0, 0.2227], ["N", "2a", 0.4326, 0, 0.0973], ["N", "2a", 0.6818, 0, 0.6555], ["N", "2a", 0.9157, 0, 0.5901]], "relaxed_in": "r²SCAN", "starting_structure": "an ordered model of a disordered alloy, made by putting other elements into a structure from the Materials Project or the Crystallography Open Database and relaxing it with the learned potential PET-OMat"}, "values": {"host_band_gap_eV": 1.41, "p_type_limit_above_valence_band_eV": 0.73, "n_type_limit_below_conduction_band_eV": -1.91, "growth_for_these_limits": "the one that needs the least gas"}, "ground_state": {"method": "r²SCAN", "program": "our DFT code", "energy_above_hull_meV_per_atom": 69, "magnetic_order": "none"}, "notes_on_the_results": {"notes": ["Aligned by the mean electrostatic potential, HSE06's valence-band top lies 0.52 eV below r²SCAN's, and its conduction-band bottom 0.14 eV above r²SCAN's, whose gap is 0.75 eV with the supercell's settings. The chemical potentials are bounded by the crystal's competing phases, calculated in our DFT code with r²SCAN at 0 K, and by N₂ at 1000 K and 1 bar, with free energies from CODATA and the NIST-JANAF tables. Any lower form of its own formula is ignored. These energies put the crystal 69 meV per atom above its competing phases of other formulas, so it is taken as level with them, which narrows the chemical potentials' range or fixes them. No growth is in equilibrium with so unstable a crystal. Its own atoms' chemical potentials are on average 0.07 eV higher than those that are used, and one element's may be many times that, which could shift a limit either way.", "p-type limit: 0.73 eV, counted from the valence-band top into the gap. With the Fermi level there, the N vacancy (+) costs nothing. This is with chemical potentials, counted from the elements at 0 K, of 0.00 eV for In, −3.06 eV for Al and −0.20 eV for N, in equilibrium with elemental In, solid AlN from the Materials Project and solid InN from the Materials Project. By these energies the crystal can't form from N₂ at 1000 K and 1 bar (−1.03 eV for N), so the growth that needs the least of that gas is taken, whether or not it is the best. For p-type doping it is usually the worst.", "In that growth, with the Fermi level at the valence-band top, the formation energies, in the order in which the donors would pin it, are −0.73 eV for the N vacancy (+), −0.53 eV for In on N (4+), −0.22 eV for the N vacancy (3+), 0.32 eV for interstitial Al (3+), 0.69 eV for Al on N (4+), 0.98 eV for In on N (3+, spin 1/2), 0.77 eV for interstitial N (2+, spin 1/2), 1.17 eV for interstitial In (3+), 1.26 eV for interstitial N (3+), 3.62 eV for Al on N (6+), 2.45 eV for Al on N (3+, spin 1/2), 3.15 eV for N on In (3+, spin 1/2), 2.39 eV for In on N (2+), 3.65 eV for N on Al (3+, spin 1/2), 1.25 eV for interstitial N (+, spin 1), 3.40 eV for N on In (2+), 3.56 eV for interstitial In (2+, spin 1/2), 3.84 eV for N on Al (2+), 3.86 eV for Al on N (2+), 4.45 eV for N on In (+, spin 1/2), 4.88 eV for interstitial In (+) and 4.98 eV for N on Al (+, spin 1/2). Where a defect costs more at a greater charge, by these energies it never takes that charge with the Fermi level in the gap. Around the N vacancy (+), its 4 nearest In (at first 2.11 Å away) move about 0.05 Å inwards.", "n-type limit: −1.91 eV, counted from the conduction-band bottom into the gap, and so inside the band. Only with the Fermi level there would the Al vacancy (3−) cost nothing. This is in the same growth.", "In that growth, with the Fermi level at the conduction-band bottom, the formation energies, in the order in which the acceptors would pin it, are 5.74 eV for the Al vacancy (3−), 6.68 eV for the In vacancy (3−), 7.05 eV for interstitial N (3−), 5.40 eV for the Al vacancy (2−, spin 1/2), 5.81 eV for interstitial N (2−, spin 1/2), 6.05 eV for the In vacancy (2−, spin 1/2), 6.47 eV for N on Al (2−), 7.38 eV for N on In (2−), 7.65 eV for In on N (2−), 4.73 eV for interstitial N (−), 11.78 eV for Al on N (2−), 6.21 eV for N on Al (−, spin 1/2), 6.50 eV for In on N (−, spin 1/2) and 6.71 eV for N on In (−, spin 1/2). Where a defect costs more at a greater charge, by these energies it never takes that charge with the Fermi level in the gap. Around the Al vacancy (3−), its 4 nearest N (at first 1.91 to 1.99 Å away) move about 0.45 Å outwards.", "The N vacancy (2+), N on Al (4+), N on In (4+), Al on N (5+), In on N (6+) and In on N (5+) are left out, since each doesn't hold that charge here, and takes electrons from the valence band or from distant atoms. The N vacancy (3−), the N vacancy (−), the N vacancy (2−), N on Al (4−), N on Al (3−), N on In (4−), N on In (3−), Al on N (4−), Al on N (−), Al on N (3−), In on N (4−), In on N (3−), In on Al (2−) and In on Al (−) are left out, since each doesn't hold that charge here, and gives electrons to the conduction band or to distant atoms. Whether a defect holds a charge was tested only in PBEsol or r²SCAN, so a state that is left out might be held with the Fermi level between r²SCAN's band edge and HSE06's. The n-type limit lies beyond r²SCAN's own band edge, so such a state could pin the Fermi level sooner. A hole or an electron in a wide orbital that is made of a band's own states is taken to move with that band's edge from r²SCAN to HSE06. The formation energies above include that change, which is 0.28 eV for Al on N (2+), 0.14 eV for Al on N (3+, spin 1/2), 0.28 eV for In on N (2+), 0.14 eV for In on N (3+, spin 1/2) and 0.56 eV for Al on N (2−). Far inside a band, a charge state that wasn't calculated can form first. So may one that the defect doesn't hold at the band's edge. Such a limit can therefore be too hopeful, by up to about 1 eV.", "The remaining notes are on the crystal's structure and ground state.", "At its size, the gap in r²SCAN is typically 20 to 40% too narrow, by our tests, and can be under half the real one."]}, "run_times": {"this_property": ["Our DFT code, r²SCAN single point (8 atoms, 80 k-points): 5 s on 4 vCPUs (AMD EPYC).", "Our DFT code, HSE06 single point (8 atoms, 135 k-points): 39 s on 16 vCPUs (AMD EPYC).", "Our DFT code, r²SCAN single point with band energies (8 atoms, 225 k-points, bands at 4 k-points): 9 s on 4 vCPUs (AMD EPYC).", "Our DFT code, r²SCAN DFPT Γ-point phonons, permittivity and Born charges with their ground state (8 atoms, 384 k-points, 384-point k-mesh for the density and further k-points of its own for the field's response): 61 s on 16 vCPUs (AMD EPYC).", "pydefect, finite-size charge corrections, 202 runs: 2 to 6 s each on 4 vCPUs, summing to 7.3 min.", "Its runs, timed or not, include those on the perfect crystal, and any on an element, but not those behind its hull of competing phases."]}}